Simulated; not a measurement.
{"formula": "Ta2Al3", "space_group": "C2/m", "property": "orbital make-up of the electronic states", "method": {"name": "r²SCAN, with Löwdin's projections of the states", "program": "our DFT code", "known_error": "In our tests on 61 crystals, our DFT code and VASP agreed within 0.05 eV on a centre and 1 point on a share nine times in ten, but another choice of orbitals often changes a share by 10 to 60% of itself, and typically moves a centre by 0.1 eV, or by 0.3 for an early metal's d and 0.7 for a metal's p."}, "notes": ["Our DFT code projects the states on free atoms' orbitals, made orthogonal by Löwdin's method, and our own script averages over energy, so counts and shares are approximate.", "A shell's centre is the mean energy of the middle 80% of its filled states, over all its element's atoms, and its marks are the means around their 10% and 90% points. Its count includes its share of the bonds, so a formally empty shell has one too.", "Energies are from the Fermi level, and states are counted down to −17 eV. A shell may have gaps between its marks, so its centre is a mean and needn't be a level. Weight in a distant band can pull a mark far out, and the centre too.", "Densities of states are of both spins, and are converged to about 5%, except beside narrow peaks and in dips. Those at the Fermi level are averaged over about 0.1 eV, so beside a steep edge they take in its tail.", "The rest of the states lies in shells that aren't named, such as most elements' outer s, or in no orbital, as between the atoms. Most metals' empty p shells aren't projected on, so their neighbours' counts and shares take in part of that weight.", "These states are calculated without spin–orbit coupling, which would split Ta 5d."], "structure": {"cell": {"a": 9.387, "b": 3.671, "c": 6.472, "beta": 132.62}, "sites": [["Ta", "4i", 0.4041, 0, 0.621], ["Al", "2a", 0, 0, 0], ["Al", "4i", 0.1977, 0, 0.7958]], "relaxed_in": "r²SCAN", "starting_structure": "a calculated one from the Alexandria database"}, "values": {"filled_shells": {"Ta 5d": {"electrons_per_atom": 4.2, "centre_eV": -2.07, "lower_mark_eV": -5.0, "upper_mark_eV": -0.5}, "Al 3p": {"electrons_per_atom": 2.2, "centre_eV": -3.54, "lower_mark_eV": -7.5, "upper_mark_eV": -0.9}}, "states_at_the_fermi_level_per_eV_per_atom": 0.39, "mean_states_per_eV_per_atom_in_ranges_from_the_fermi_level": {"−1.5 to 0 eV": 0.7, "−0.3 to 0 eV": 0.48, "0 to 0.3 eV": 0.33, "0 to 1.5 eV": 0.4}, "shares_at_the_fermi_level_percent": {"Ta 5d": 64, "Al 3p": 26, "the rest": 10}, "states_at_the_fermi_level_per_eV_per_atom_of_its_element": {"Ta 5d": 0.62, "Al 3p": 0.16}}, "ground_state": {"method": "r²SCAN", "program": "our DFT code", "energy_above_hull_meV_per_atom": 74, "magnetic_order": "none"}, "notes_on_the_results": {"notes": ["Within 1.5 eV of the Fermi level the density of states, per eV and atom and averaged over about 0.1 eV, is highest (1.01) at −0.95 eV. It stays above half of that from −2.73 to −0.63 eV, which reaches beyond those 1.5 eV. Within 1.5 eV of the Fermi level it is lowest (0.22) at +0.45 eV."]}, "run_times": {"this_property": ["Our DFT code, r²SCAN single point with density of states (5 atoms, 11×11×11 k-mesh, 20×20×20 k-mesh for the density of states): 22 s on 16 vCPUs (AMD EPYC)."]}}